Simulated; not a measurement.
{"formula": "SrLaGa3O7", "space_group": "Cmm2", "property": "point defect", "of": {"defect": "Si on Ga's site", "site": ["Ga", "4d", 0.144, 0, 0.4751]}, "method": {"name": "HSE06 supercell at one k-point, with the atoms held where r²SCAN left them after a search in PBEsol, and corrected for its size", "program": "VASP 6.6.1, with our DFT code for the band gap and the permittivities, and pydefect 0.10.1 for the correction"}, "notes": ["Only the nearest neighbours are listed, so longer bonds may be left out.", "The remaining notes are on the crystal's structure and ground state.", "The gap in r²SCAN is typically 20 to 30% too narrow, by our tests."], "caution": "Some of these results are doubtful; see the notes after them.", "values": {"host_band_gap_eV": 5.04, "stable_charges": null, "transition_levels": [{"charges": "+1/-1", "above_valence_band_eV": null, "below_conduction_band_eV": null}]}, "structure": {"cell": {"a": 11.395, "b": 11.372, "c": 5.336}, "sites": [["Sr", "4e", 0, 0.1616, 0], ["La", "4d", 0.3364, 0, 0.0173], ["Ga", "4c", 0.25, 0.25, 0.51], ["Ga", "4d", 0.144, 0, 0.4751], ["Ga", "4e", 0, 0.3565, 0.5426], ["O", "2a", 0, 0, 0.3273], ["O", "2b", 0, 0.5, 0.7067], ["O", "4d", 0.1485, 0, 0.8119], ["O", "4e", 0, 0.3683, 0.205], ["O", "8f", 0.1264, 0.2918, 0.7114], ["O", "8f", 0.2158, 0.1241, 0.305]], "relaxed_in": "r²SCAN", "starting_structure": "a calculated one from the Alexandria database"}, "ground_state": {"method": "r²SCAN", "program": "our DFT code", "energy_above_hull_meV_per_atom": 0, "magnetic_order": "none"}, "notes_on_the_results": {"notes": ["Charges from +1 to −1 were calculated, in a supercell of 48 atoms whose images lie 9.7 Å apart. There, at one mean-value k-point, away from Γ, VASP relaxed 14 defect structures with PBEsol, and then, with r²SCAN, the best at each charge that the defect held. A relaxation stops, often at its first step in the second functional, once it is predicted to gain under 4 meV more in the first or 8 meV in the second, and that gain is counted. One that runs out of steps may have up to 50 meV left. The size correction (after Kumagai and Oba) uses a static permittivity of 9.1 to 14.4 by axis. Of three sites it is on the one that is lowest at a charge of +1, by 0.07 and 0.11 eV in PBEsol. Its other charges were started only there, and on another site its levels may differ.", "VASP then ran HSE06 on four of the defect's structures and on the perfect cell, with the atoms held. Those are the states that were stable in r²SCAN or might become so, and the hybrid hasn't tested any other charge. The valence-band top is the perfect cell's highest level, moved by r²SCAN's step from its k-point to the true top, and the gap of 5.0 eV is HSE06's by our DFT code.", "As the Fermi level rises through the gap, the defect's charge seems to go from +1 to −1. (+1/−1) isn't settled: at a charge of 0, the study in r²SCAN, with self-interaction taken out, traps its electron, and the hybrid binds it less than that study does, and by under 0.6 eV if at all, on a structure from that study. Whatever that state's energy, the charges +1 and −1 cross 4.80 eV above the valence-band top and 0.24 eV below the conduction-band bottom, so the donor level is at least that deep. The charge of −1 may not be stable at all, since the state at a charge of 0 may lie lower.", "Counting from the valence-band top, the study from r²SCAN's energies, in the same gap, has (+1/−1) at 4.64 eV.", "At a charge of +1, it has 4 O at 1.61 to 1.66 Å, where Ga had 4 O at 1.80 to 1.87 Å. At a charge of −1, it has 4 O at 1.62 to 1.66 Å, where Ga had 4 O at 1.80 to 1.87 Å, and one O atom has moved 1.0 Å off its site.", "These further numbers aren't settled. A state at a charge of 0 isn't counted, since a carrier is bound less than in r²SCAN with its self-interaction taken out. If it is counted, then by HSE06's own states, at +1, 0 and −1, (+1/0) lies 0.18 eV inside the conduction band.", "HSE06 often makes so wide a gap too narrow, by a few tenths of an eV or, in the widest, by over 2 eV, so levels may lie further from one edge or both than is given, and one just inside the true gap may be missed."], "on_the_method": {"known_error": "Twenty donors' levels were 0.13 eV from measured ones on average, but the eight deeper than 0.1 eV were 0.3 off and the worst 1.2."}}, "run_times": {"this_property": ["Our DFT code, r²SCAN single point (24 atoms, 24 k-points): 16 s on 4 vCPUs (AMD EPYC).", "Our DFT code, HSE06 single point with band energies (24 atoms, 16 k-points, bands at 1 k-point): 93 s on 16 vCPUs (AMD EPYC).", "Our DFT code, r²SCAN single point with band energies (24 atoms, 54 k-points, bands at 4 k-points): 26 s on 4 vCPUs (AMD EPYC).", "Our DFT code, r²SCAN DFPT Γ-point phonons, permittivity and Born charges with their ground state (24 atoms, 24 k-points, further k-points of its own for the field's response): 74 s on 16 vCPUs (AMD EPYC).", "pydefect, finite-size charge corrections, 20 runs: 2 to 3 s each on 4 vCPUs, summing to 44 s.", "Its runs, timed or not, include those on the perfect crystal, and the semilocal search for the defect's structures."]}}